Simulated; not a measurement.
{"step": "SiHCl* → SiH* + Cl*", "face": "TaSi₂(10-12)", "about": "Part of a network of reactions for the thermal atomic layer deposition of TaSi2 on itself. The slab was cut from the crystal at rev-vdW-DF2's lattice (a = 4.800, c = 6.586 Å), and is 7.6 Å thick, with its lowest 52% of atoms held and Si outermost. In rev-vdW-DF2 it had the lowest surface energy of 24 endings of 6 low-index faces that aren't polar, each in its smallest cell, at chemical potentials midway between those of the film's equilibria with its two neighbouring solids. In rev-vdW-DF2's tests of this slab with Cl, CO and an adatom, a finer k-mesh than the energies' moved an energy of adsorption by up to 0.009 eV (0.6%), a wider cell (where the site was the same) by 0.01 eV (0.7%), and more held layers by 0.06 eV (3.8%), where the percentages are of those energies' mean size.", "method": "Plane-wave PAW DFT in our DFT code. rev-vdW-DF2 made the structures and vibrations, from starts that learned potentials proposed, and r²SCAN+rVV10, optB88-vdW and RPBE are single points on those structures. optB88-vdW is close kin to rev-vdW-DF2, so their agreement shows little, and RPBE has no dispersion, so it binds large fragments too weakly. A star marks what is adsorbed. Each fragment is alone in its cell on a clean face, where a film that grows is crowded and rough. Energies are electronic, with no zero-point energy unless they say so. The slab is Ta27Si60, with its lowest 45 atoms held, in a cell of 1.53 nm² by 22.5 Å, with a dipole correction. Its k-mesh is 2×2 shifted for structures and 3×3 shifted for energies, which are extrapolated from a Gaussian smearing of 0.2 eV. Each energy had a search for lower electronic states. rev-vdW-DF2's also tested for a magnet, and the other methods have spin only where it found one. Wavenumbers are with the slab held still, so by the reduced mass the stretch of a bond to one of its atoms is too low, by up to about half where that atom is much the lighter. Reactants and products are each at their lowest found, and apart, from runs that aren't among those timed here. Atoms count as bonded within 1.22 times the sum of their covalent radii plus 0.1 Å, and hollows of different stacking aren't told apart.", "search": "The learned potential PET-MAD began 18 scans and 40 guesses with the bonds half made, and refined the lowest, which it also tried at 24 other places. Another learned potential climbed from 32 copies of the lowest tops. DFT tried 4 of the lowest paths, and a lower one may exist. Moves between sites and conformers are taken to be faster than the step. One calculator jumped between all these structures, which is the likely cause of any warning on its trajectory's energy.", "known_errors": ["Against 15 barriers of small molecules on Ru, Rh, Ir and NiAl, derived from measurements (three are those of functionals that match molecular beams, one of them RPBE), the mean absolute error was 0.41 eV (46% of the mean size) in rev-vdW-DF2, 0.50 (55%) in r²SCAN+rVV10, 0.35 (39%) in optB88-vdW and 0.16 (18%) in RPBE. On average rev-vdW-DF2 put the 7 from the gas 0.56 eV (77%) too low, the 5 splittings on the surface 0.29 eV (31%) too low and the 3 recombinations 0.28 eV (22%) too high. In rev-vdW-DF2, 29 differences between them of over 0.2 eV (0.87 on average) were 58% off, and 86% had the right sign. So rev-vdW-DF2 missed our pass mark (0.2 eV and 25%, with differences under 50% off and 85% right in sign). RPBE met it. Trends between faces are barely tested. No measured case had a halogen, a precursor or a large ligand, or was on Mo or a silicide.", "A random 162 steps were searched again on PET-MAD alone, about three times as hard and from another seed. In rev-vdW-DF2 its top was over 0.1 eV lower (about 14% of a typical barrier) in 24, and that much higher in 11. Only 10 of the lower ones were converged saddles that lead to the products, and those were at most 0.5 eV lower.", "As a test of the program alone, VASP made r²SCAN+rVV10 single points on the same structures for 1099 steps of smaller fragments without spin. Its barriers differed from our DFT code's by a mean 0.004 eV (0.6% of their mean size), and by at most 0.03."], "outcome": "The top is a saddle that was converged on DFT's forces, with a negative curvature along its mode. DFT relaxations from its two sides gave the structures before and after it. Those could stop at 0.05 eV/Å, so either may be a shelf and no true minimum.", "top_above_the_reactants_eV": {"rev-vdW-DF2": 0.67, "r²SCAN+rVV10": 0.76, "optB88-vdW": 0.58, "RPBE": 0.74, "range": "0.18 eV, 26% of their mean size (0.18 eV without RPBE)"}, "reaction_energy_eV": {"rev-vdW-DF2": -0.4, "r²SCAN+rVV10": -0.47, "optB88-vdW": -0.4, "RPBE": -0.28, "range": "0.19 eV, 49% of their mean size (0.07 eV without RPBE)", "signs": "agree"}, "rates": {"about": "By transition-state theory, at kT/h over the highest in free energy of the top and the two sides, with no tunnelling, diffusion or count of equivalent paths. Where two fragments meet, a constant is per site, and is to be multiplied by both coverages. The adsorbate's atoms vibrate harmonically on a rigid slab, with imaginary modes and those under 50 cm⁻¹ raised to that, which understates the entropy of what is loosely bound.", "°C": [200, 300, 400], "forward": {"rev-vdW-DF2_zero_point_change_to_the_top_eV": -0.01, "rev-vdW-DF2_prefactor_over_the_top_at_300_°C_per_s": "6.9e+12", "log10_rate_constant_per_s": {"rev-vdW-DF2": [5.8, 7.1, 8.0], "r²SCAN+rVV10": [4.8, 6.2, 7.3], "optB88-vdW": [6.8, 7.9, 8.7], "RPBE": [5.0, 6.4, 7.4], "range": [2.0, 1.7, 1.4], "range_without_RPBE": [2.0, 1.7, 1.4]}}, "backward": {"rev-vdW-DF2_zero_point_change_to_the_top_eV": -0.02, "rev-vdW-DF2_prefactor_over_the_top_at_300_°C_per_s": "1.2e+13", "log10_rate_constant_per_s": {"rev-vdW-DF2": [1.9, 3.9, 5.3], "r²SCAN+rVV10": [0.2, 2.5, 4.1], "optB88-vdW": [2.9, 4.8, 6.0], "RPBE": [2.4, 4.3, 5.6], "range": [2.7, 2.3, 1.9], "range_without_RPBE": [2.7, 2.3, 1.9]}}}, "in_rev-vdW-DF2": {"apart": {"SiHCl*": "Si to 2 Si and 2 Ta; H to 1 Ta", "Cl*": "Cl to 1 Si and 1 Ta", "SiH*": "Si to 2 Si and 2 Ta"}, "along_the_path": {"before": {"eV_against_the_top_on_the_structures_mesh": -0.18, "parting_Si1–Cl3_Å": 2.22, "bonded": "Si to 1 Si and 1 Ta; Cl to 1 Ta"}, "top": {"eV_against_the_top_on_the_structures_mesh": 0.0, "parting_Si1–Cl3_Å": 2.71, "bonded": "Si to 2 Si and 1 Ta; Cl to 1 Ta"}, "after": {"eV_against_the_top_on_the_structures_mesh": -0.23, "parting_Si1–Cl3_Å": 3.35, "bonded": "Si to 2 Si and 1 Ta; Cl to 1 Si and 1 Ta"}}, "at_the_top": {"bonds_to_the_slab_Å": {"Si1–Si(s)": [2.38, 2.67], "Si1–Ta(s)": [2.49], "Cl3–Ta(s)": [2.58]}, "own_bonds_Å": {"Si1–H2": 1.49, "Si1–Cl3": 2.71}, "bader_charge_e": -0.52, "bader_charges_e": {"Si1": 0.7, "H2": -0.6, "Cl3": -0.62}, "work_function_eV": {"clean": 4.94, "with_it": 4.92}, "d_band_centre_of_the_bonded_atoms_when_clean_eV": 0.62, "largest_move_of_a_slab_atom_Å": 0.12, "wavenumbers_cm-1": "118i 59 116 192 215 326 392 528 2135", "structure_Å": "Si1 0.00 0.00 1.19; H2 0.07 0.49 2.60; Cl3 0.55 -2.57 1.83; Ta(s) -0.51 -0.31 -1.22; Si(s) 0.35 2.16 -0.34; Si(s) 1.90 -0.74 -0.03; Ta(s) 0.87 -3.21 -0.66"}}, "run_times": ["a search for a fragment's poses with the learned potential PET-MAD (90 atoms): 193 s on 16 vCPUs (AMD EPYC).", "a search for a step's saddles with the learned potential PET-MAD (90 atoms): 449 s on 16 vCPUs (AMD EPYC).", "rev-vdW-DF2 search for a saddle and its ends in our DFT code, with the learned potential PET-MAD choosing the steps, 2 runs (90 atoms): 619 to 1,129 s each on 16 vCPUs (AMD EPYC).", "rev-vdW-DF2 relaxation of a slab in our DFT code (87 atoms): 36 s on 16 vCPUs (AMD EPYC).", "rev-vdW-DF2 single point on a slab in our DFT code, with a search for lower electronic states, 3 runs (87 to 90 atoms): 24 to 339 s each on 16 vCPUs (AMD EPYC).", "r²SCAN+rVV10 single point on a slab in our DFT code, with a search for lower electronic states, 2 runs (87 to 90 atoms): 109 to 203 s each on 16 vCPUs (AMD EPYC).", "optB88-vdW single point on a slab in our DFT code, with a search for lower electronic states, 2 runs (87 to 90 atoms): 45 to 80 s each on 16 vCPUs (AMD EPYC).", "RPBE single point on a slab in our DFT code, with a search for lower electronic states, 2 runs (87 to 90 atoms): 39 to 66 s each on 16 vCPUs (AMD EPYC).", "searches for saddles and their ends with a learned potential, and not DFT (90 atoms): 12 s on one shared H100.", "rev-vdW-DF2 force constants of an adsorbate by finite differences in our DFT code (90 atoms): 405 s on 16 vCPUs (AMD EPYC)."]}